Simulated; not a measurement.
{"formula": "Sc14ZrTi", "space_group": "Amm2", "property": "magnetic moments under pressure", "method": {"name": "r²SCAN, from cells of slightly less and more volume with the shape and atoms relaxed, at 0 K", "program": "dft", "known_error": "In our tests of r²SCAN on three strongly magnetic metals, the net moment's fall with pressure was within 12% of the measured one in two of them, but three times too small in YFe₂, and in 29 crystals whose d ln m/d ln V was 1 or more, another meta-GGA found no magnetic order in half, and typically differed by a factor of two in the rest."}, "notes": ["The remaining notes are on the crystal's structure and ground state.", "r²SCAN can give a metal moments that are too large, or that the real one lacks, and can choose the wrong order."], "structure": {"cell": {"a": 10.481, "b": 6.529, "c": 11.369}, "sites": [["Sc", "2a", 0, 0, 0], ["Sc", "2a", 0, 0, 0.5003], ["Sc", "4c", 0.2536, 0, 0.1652], ["Sc", "4c", 0.258, 0, 0.6634], ["Sc", "4d", 0, 0.2493, 0.7501], ["Sc", "4e", 0.5, 0.247, 0.2511], ["Sc", "8f", 0.2587, 0.248, 0.4184], ["Zr", "2b", 0.5, 0, 0.0016], ["Ti", "2b", 0.5, 0, 0.4987]], "relaxed_in": "r²SCAN", "starting_structure": "a calculated one from the Alexandria database"}, "values": {"log_moment_slope_with_log_volume": 0.8, "hydrostatic_bulk_modulus_GPa": 60.0}, "ground_state": {"method": "r²SCAN", "program": "dft", "energy_above_hull_meV_per_atom": 25, "magnetic_order": "ferrimagnetic"}, "notes_on_the_results": {"notes": ["With 2% less and more volume (steps of 0.02 in ln V), and the shape and atoms relaxed, in the same magnetic order, the pressure changes by +1.24 and −1.16 GPa, which is a bulk modulus of 60.0 GPa. Each 1% of volume changes a by 0.36%, b by 0.32% and c by 0.32%.", "The integral of the spin density's size, which is 0.60 μB per atom, changes by −1.68% when squeezed and by +1.52% when stretched, so d ln m/d ln V is 0.80. The net moment changes by +0.060 and −0.062 μB per formula unit."]}, "run_times": {"this_property": ["r²SCAN relaxation in a fixed cell, 8 runs (16 atoms, 256 k-points, spin-polarised): from 2.8 min (3 steps) to 7.4 min (4 steps) on 16 vCPUs (Intel Xeon), summing to 38 min."]}}